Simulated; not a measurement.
{"material": "amorphous SiO₂/largely crystalline HfO₂ with an oxide layer of 75% Al and 25% Ge", "family": "dipole layers between amorphous silica and largely crystalline hafnia", "design": {"dopant": "Ge", "codopant": "Al", "share": 75}, "added_cations_1e14_per_cm2": {"Al": 5.44, "Ge": 1.81}, "method": "Learned potentials made this structure. NEP89 quenched the two films, and PET-MAD relaxed them, and then, with every mass set to 25 u, melted the middle of the stack at 5000 K, held it at 3200 K for 4.5 ps, cooled it to 1400 K in 9 ps and then to 100 K, and relaxed it. r²SCAN at 500 eV (PAW, Γ point, dipole correction) then relaxed it for up to 12 steps, towards 0.12 eV/Å. Atoms tagged 0 stayed where the potentials put them, and those tagged 2 moved as one body. The undoped stacks' and crystalline oxides' values were calculated beforehand in the DFT code, with the same PAW files. A threshold shift is the vacuum step of a blank, which is the same stack with a layer of HfO₂, less this stack's.", "check_against_measurements": "This method missed its check: for six elements, differences between mean shifts were 0.32 V off, where 0.25 was allowed and predicting no change gives 0.44. That supports a large change's direction, and not its size. The other quantities are unchecked. Measured with Al alone, in other stacks: +40 mV for each 10¹⁴/cm² (Suarez-Segovia et al., IEEE Electron Device Letters), and +0.12 V for 0.56 nm of its oxide (Zheng et al., IEEE Transactions on Electron Devices, 2022). No measured shift was compared for Ge.", "limits": "There is no silicon channel, gate metal or fixed charge, and the layer was put at the interface by hand. The potentials have no explicit long-range electrostatics. PET-MAD's energies favour large dipoles more than r²SCAN's do, so it probably exaggerates differences between layers. The slab's free faces can set its gap. The melt's height is fixed by an assumed volume for each oxide, which the added thickness mostly repeats.", "note": "This is one small glass. Its step scatters from glass to glass by 0.6 to 1.2 V, depending on the layer, so only the mean of many is a prediction. A state's shares are as the DFT code divides it among the atoms, and another division would give other shares.", "zero_of_the_shifts": "The blank only adds HfO₂ to HfO₂, which should shift nothing, yet its vacuum step lies 0.26 ± 0.05 V from that of the stack with no layer, for an unknown cause. So the zero of these shifts is unsure by about that much, and those from the blank were mostly more negative than the measured ones.", "threshold_shift_of_all_cells_V": {"mean": 0.224, "standard_error": 0.083, "cells": 125, "mean_from_the_stack_with_no_layer": 0.476}, "r2SCAN": {"vacuum_step_hafnia_less_silica_eV": -0.81, "slab_gap_eV": 4.317, "highest_filled_state_shares": {"O": 0.95, "Si": 0.0, "Hf": 0.04, "Ge": 0.0, "Al": 0.0}, "lowest_empty_state_shares": {"O": 0.62, "Si": 0.1, "Hf": 0.11, "Ge": 0.09, "Al": 0.08}, "threshold_shift_V": -0.244, "largest_force_left_eV_per_angstrom": 0.109, "dopants": {"Al": {"effective_coordination_number": 4.04, "oxygen_bond_angstrom": 1.78, "share_of_its_oxygens_on_Si": 0.37, "share_of_its_oxygens_on_Hf": 0.63}, "Ge": {"effective_coordination_number": 4.19, "oxygen_bond_angstrom": 1.768, "share_of_its_oxygens_on_Si": 0.12, "share_of_its_oxygens_on_Hf": 0.38}}, "Si_O_Si_bridges": 44, "oxygens_on_one_Si": 9, "O_O_bonds": 0}, "structure_from_the_learned_potentials": {"cell_angstrom": [10.5, 10.5, 29.0], "elements": "O Si O O O Si Si Si Si O O Si O O Si O O Si O O O Si O O O O O Si Si Si O O O O O Si O Si O Si O O O Si Si O O O Si Si O O Si O Si O O O O O O Si O O Si O O O O O O Si Hf O O Hf O Hf O Hf O O Hf O Hf O O O O O Hf Hf Hf O O Hf O O O Hf O Hf O Hf O O O O Hf Hf Hf Hf O Hf O O O Hf O O O O O Hf O Hf O O O O Hf O O O O Hf O O O O O Hf O O O Ge O O O O Al O O Al O Al O O Al O O Al O Ge Al", "tags": "000101101000011110101101111000110100010111000001100111101000011001010111222211211122221111112221221122221111221112222112212122111112211121222211111111111111111111111", "positions_angstrom": [[9.705, 2.914, 5.474], [5.353, 4.503, 6.885], [2.316, 9.972, 5.999], [6.118, 3.73, 10.955], [0.91, 6.389, 7.814], [0.324, 7.278, 11.105], [4.785, 10.028, 11.933], [0.956, 6.766, 6.215], [0.986, 7.985, 16.113], [6.154, 0.969, 8.08], [7.594, 1.298, 5.912], [10.492, 2.656, 8.624], [0.578, 3.699, 7.529], [7.386, 8.599, 10.45], [5.885, 2.125, 11.046], [1.467, 7.477, 9.985], [1.604, 10.349, 10.688], [9.18, 1.547, 6.25], [5.058, 10.036, 10.33], [6.654, 5.392, 6.505], [1.396, 3.44, 11.802], [1.668, 9.745, 12.191], [1.204, 1.643, 9.002], [8.39, 10.103, 12.307], [0.585, 8.508, 12.137], [4.387, 10.394, 14.603], [0.678, 5.938, 11.934], [7.882, 5.614, 7.511], [3.874, 9.891, 6.535], [2.011, 6.292, 9.0], [2.1, 7.51, 14.885], [6.66, 6.173, 10.281], [5.508, 2.968, 6.368], [3.05, 5.374, 12.815], [10.183, 0.298, 5.901], [0.75, 9.684, 6.464], [4.953, 0.424, 5.832], [7.871, 7.205, 9.809], [9.308, 1.839, 7.849], [1.974, 4.968, 11.69], [9.591, 0.097, 9.912], [5.172, 1.274, 12.41], [0.666, 5.363, 5.392], [6.073, 1.426, 6.514], [3.725, 6.947, 6.698], [9.153, 5.271, 6.666], [5.13, 4.514, 8.506], [2.344, 5.094, 10.062], [10.312, 3.164, 11.547], [10.303, 4.247, 6.207], [4.221, 5.457, 6.24], [9.965, 3.393, 9.968], [0.672, 0.138, 9.416], [7.35, 1.45, 10.827], [6.328, 4.708, 9.649], [3.804, 10.355, 8.099], [9.871, 1.65, 11.899], [2.442, 7.147, 5.762], [4.506, 8.368, 6.46], [0.769, 9.697, 8.097], [0.193, 8.203, 5.998], [7.462, 8.791, 12.072], [5.955, 9.146, 12.598], [7.91, 7.113, 8.161], [4.909, 0.551, 9.049], [1.276, 0.121, 13.466], [7.689, 4.542, 8.732], [4.733, 1.923, 9.91], [3.37, 6.848, 8.294], [3.312, 9.491, 12.299], [9.396, 7.026, 10.362], [8.779, 0.698, 11.194], [0.868, 6.513, 23.169], [0.859, 2.51, 21.601], [0.868, 5.036, 21.786], [4.366, 1.259, 23.182], [0.466, 1.127, 18.555], [3.759, 8.914, 15.647], [2.617, 5.362, 23.602], [0.978, 2.808, 19.337], [4.554, 3.489, 17.637], [10.366, 8.381, 17.427], [6.115, 3.922, 22.075], [6.118, 0.11, 23.608], [0.864, 1.256, 23.181], [7.864, 10.289, 21.787], [5.893, 1.213, 19.088], [2.758, 3.884, 19.879], [3.956, 10.209, 17.363], [7.574, 7.724, 15.365], [6.157, 5.0, 18.231], [4.412, 2.546, 19.45], [7.866, 6.512, 23.172], [4.362, 7.759, 21.594], [0.866, 10.291, 21.78], [0.766, 7.752, 19.268], [2.614, 2.552, 23.556], [7.861, 2.512, 21.596], [3.69, 2.806, 14.883], [8.681, 9.218, 16.305], [6.118, 7.802, 23.549], [7.865, 1.26, 23.18], [4.367, 10.287, 21.793], [2.616, 3.92, 22.08], [9.6, 3.404, 19.856], [9.588, 0.341, 15.624], [2.824, 1.408, 19.314], [7.69, 8.879, 17.94], [6.115, 9.174, 22.077], [9.615, 9.176, 22.066], [7.88, 1.854, 16.29], [2.714, 5.393, 18.095], [4.583, 7.185, 14.615], [4.366, 6.506, 23.177], [2.609, 7.805, 23.547], [9.608, 2.556, 23.558], [7.861, 7.762, 21.587], [2.053, 0.052, 18.113], [10.132, 8.129, 15.07], [9.617, 5.367, 23.6], [4.365, 5.036, 21.786], [5.948, 5.294, 16.155], [9.616, 7.807, 23.537], [5.909, 9.939, 18.002], [4.362, 2.508, 21.596], [2.614, 9.173, 22.072], [9.574, 8.613, 19.976], [3.227, 4.971, 15.839], [1.967, 7.228, 17.299], [6.124, 9.001, 19.874], [7.756, 7.843, 19.581], [9.617, 0.112, 23.597], [6.116, 5.36, 23.6], [7.655, 6.096, 18.791], [1.176, 5.863, 19.275], [7.838, 2.411, 19.38], [2.611, 0.11, 23.6], [4.494, 5.982, 18.655], [7.865, 5.039, 21.784], [0.868, 7.761, 21.583], [6.113, 2.553, 23.551], [9.614, 3.924, 22.081], [8.399, 1.084, 18.117], [1.621, 3.694, 17.47], [6.069, 2.482, 15.27], [9.802, 4.108, 14.273], [1.678, 1.55, 16.01], [9.064, 2.811, 15.09], [5.301, 8.218, 16.808], [8.158, 7.545, 12.777], [8.868, 7.128, 14.286], [7.43, 3.382, 17.648], [1.045, 4.026, 14.564], [4.849, 1.532, 14.372], [2.14, 9.148, 19.532], [3.135, 6.137, 14.401], [1.669, 9.566, 16.112], [9.418, 4.053, 12.556], [4.879, 3.82, 15.887], [6.143, 3.75, 19.928], [9.22, 5.585, 14.86], [5.981, 7.015, 15.686], [6.95, 0.019, 16.225], [2.078, 3.247, 15.742], [0.765, 0.386, 15.09]]}, "structure_after_r2SCAN": {"cell_angstrom": [10.5, 10.5, 29.0], "elements": "O Si O O O Si Si Si Si O O Si O O Si O O Si O O O Si O O O O O Si Si Si O O O O O Si O Si O Si O O O Si Si O O O Si Si O O Si O Si O O O O O O Si O O Si O O O O O O Si Hf O O Hf O Hf O Hf O O Hf O Hf O O O O O Hf Hf Hf O O Hf O O O Hf O Hf O Hf O O O O Hf Hf Hf Hf O Hf O O O Hf O O O O O Hf O Hf O O O O Hf O O O O Hf O O O O O Hf O O O Ge O O O O Al O O Al O Al O O Al O O Al O Ge Al", "tags": "000101101000011110101101111000110100010111000001100111101000011001010111222211211122221111112221221122221111221112222112212122111112211121222211111111111111111111111", "positions_angstrom": [[9.705, 2.914, 5.474], [5.353, 4.503, 6.885], [2.316, 9.972, 5.999], [6.113, 3.727, 10.941], [0.91, 6.389, 7.814], [0.309, 7.267, 11.075], [4.744, 10.024, 11.946], [0.956, 6.766, 6.215], [0.89, 7.991, 15.937], [6.154, 0.969, 8.08], [7.594, 1.298, 5.912], [10.492, 2.656, 8.624], [0.578, 3.699, 7.529], [7.374, 8.625, 10.388], [5.864, 2.126, 11.002], [1.482, 7.469, 9.987], [1.634, 10.312, 10.615], [9.18, 1.547, 6.25], [5.04, 10.054, 10.338], [6.654, 5.392, 6.505], [1.329, 3.417, 11.762], [1.657, 9.712, 12.108], [1.204, 1.643, 9.002], [8.361, 10.093, 12.283], [0.542, 8.51, 12.087], [4.301, 10.403, 14.362], [0.659, 5.926, 11.901], [7.882, 5.614, 7.511], [3.874, 9.891, 6.535], [2.011, 6.292, 9.0], [2.008, 7.518, 14.702], [6.651, 6.181, 10.272], [5.508, 2.968, 6.368], [3.046, 5.328, 12.705], [10.183, 0.298, 5.901], [0.75, 9.684, 6.464], [4.953, 0.424, 5.832], [7.862, 7.209, 9.799], [9.308, 1.839, 7.849], [1.928, 4.929, 11.632], [9.592, 0.108, 9.914], [5.128, 1.285, 12.342], [0.666, 5.363, 5.392], [6.073, 1.426, 6.514], [3.725, 6.947, 6.698], [9.153, 5.271, 6.666], [5.13, 4.514, 8.506], [2.294, 5.05, 10.009], [10.244, 3.177, 11.509], [10.303, 4.247, 6.207], [4.221, 5.457, 6.24], [9.923, 3.401, 9.932], [0.662, 0.143, 9.399], [7.32, 1.436, 10.789], [6.327, 4.713, 9.646], [3.804, 10.355, 8.099], [9.8, 1.678, 11.9], [2.442, 7.147, 5.762], [4.506, 8.368, 6.46], [0.769, 9.697, 8.097], [0.193, 8.203, 5.998], [7.428, 8.793, 12.012], [5.936, 9.139, 12.562], [7.91, 7.113, 8.161], [4.909, 0.551, 9.049], [1.262, 0.157, 13.32], [7.689, 4.542, 8.732], [4.71, 1.941, 9.868], [3.37, 6.848, 8.294], [3.282, 9.389, 12.22], [9.392, 7.022, 10.327], [8.747, 0.699, 11.179], [0.712, 6.472, 22.93], [0.704, 2.47, 21.362], [0.712, 4.995, 21.546], [4.21, 1.218, 22.942], [0.324, 1.109, 18.316], [3.643, 8.932, 15.435], [2.462, 5.321, 23.362], [0.833, 2.78, 19.112], [4.414, 3.48, 17.424], [10.297, 8.465, 17.256], [5.96, 3.881, 21.836], [5.962, 0.07, 23.368], [0.709, 1.215, 22.942], [7.708, 10.248, 21.548], [5.755, 1.201, 18.863], [2.624, 3.869, 19.647], [3.818, 10.226, 17.125], [7.444, 7.722, 15.218], [6.036, 4.985, 18.016], [4.268, 2.523, 19.229], [7.711, 6.471, 22.932], [4.207, 7.719, 21.354], [0.71, 10.25, 21.54], [0.638, 7.736, 19.083], [2.459, 2.512, 23.316], [7.706, 2.471, 21.356], [3.554, 2.816, 14.695], [8.576, 9.218, 16.128], [5.963, 7.761, 23.31], [7.71, 1.22, 22.94], [4.211, 10.246, 21.553], [2.46, 3.879, 21.84], [9.454, 3.371, 19.618], [9.486, 0.298, 15.396], [2.673, 1.397, 19.083], [7.58, 8.917, 17.756], [5.96, 9.133, 21.838], [9.46, 9.136, 21.826], [7.741, 1.84, 16.081], [2.597, 5.379, 17.918], [4.482, 7.211, 14.421], [4.211, 6.466, 22.937], [2.454, 7.764, 23.307], [9.453, 2.515, 23.318], [7.706, 7.721, 21.347], [1.912, 0.019, 17.916], [10.024, 8.028, 14.933], [9.462, 5.326, 23.36], [4.21, 4.995, 21.547], [5.814, 5.296, 15.943], [9.461, 7.766, 23.297], [5.774, 9.927, 17.797], [4.207, 2.467, 21.357], [2.459, 9.132, 21.832], [9.423, 8.572, 19.746], [3.111, 4.983, 15.675], [1.856, 7.228, 17.11], [5.966, 8.97, 19.64], [7.604, 7.824, 19.353], [9.462, 0.071, 23.358], [5.961, 5.32, 23.36], [7.531, 6.103, 18.508], [1.04, 5.848, 19.067], [7.697, 2.384, 19.152], [2.456, 0.069, 23.361], [4.384, 5.97, 18.454], [7.71, 4.998, 21.545], [0.713, 7.72, 21.343], [5.957, 2.512, 23.311], [9.459, 3.883, 21.841], [8.28, 1.066, 17.891], [1.473, 3.704, 17.269], [5.94, 2.512, 15.092], [9.663, 4.106, 14.166], [1.55, 1.576, 15.816], [8.996, 2.721, 14.88], [5.169, 8.226, 16.615], [8.098, 7.507, 12.663], [8.73, 7.061, 14.194], [7.29, 3.358, 17.424], [0.907, 4.11, 14.434], [4.729, 1.556, 14.22], [2.022, 9.129, 19.346], [3.052, 6.148, 14.254], [1.561, 9.572, 15.891], [9.322, 4.113, 12.439], [4.741, 3.837, 15.688], [5.998, 3.734, 19.694], [8.955, 5.505, 14.798], [5.854, 7.021, 15.51], [6.824, 0.011, 16.005], [1.954, 3.266, 15.561], [0.66, 0.405, 14.909]]}, "run_times": ["melt and quench of 2 cells with the learned potential PET-MAD, 64 runs (165 atoms): 2,256 to 6,742 s each on 4 vCPUs (AMD EPYC, Intel Xeon).", "r²SCAN relaxation, 128 runs (165 atoms): 96 to 715 s each on 16 vCPUs (AMD EPYC, Intel Xeon).", "HSE06 single point, 4 runs (165 atoms): 383 to 537 s each on 16 vCPUs (AMD EPYC)."]}